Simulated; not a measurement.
{"formula": "GdZnAsO", "space_group": "P4/nmm", "property": "electric field gradients and quadrupole couplings", "method": {"name": "r²SCAN", "program": "dft", "known_error": "In our tests on 74 crystals, none a known magnet or with a U, 83 quadrupole couplings lay typically 10% from the measured ones, but small ones can be far off, and in four salts with nearly degenerate d orbitals Fe's Mössbauer splittings were mostly 1.6 to 3 times too large."}, "notes": ["The gradients are for atoms at rest. Vzz is the tensor's principal value of largest size. A coupling is the size of eQVzz/h, for the isotope's tabulated quadrupole moment Q (Stone, IAEA, INDC(NDS)-0833, 2021).", "Spin–orbit coupling is left out, which can move the gradients at and beside Gd. In our tests it moved some heavy elements' by next to nothing, and Bi's in Bi₂Se₃ by over half.", "The gradient at Gd is less sure than the known error says: in our tests on three metals, Gd's was 0.4 to 1.6 times the measured one.", "The gradients are those of the magnetic state, whose order, uneven filling of the orbitals or slight distortion can give a site a gradient or an asymmetry that the structure's symmetry forbids. Where it makes a site's atoms differ, the largest is given. An NQR line leaves out the hyperfine field of that order, which would split it.", "The remaining notes are on the crystal's structure and ground state.", "The gap in r²SCAN is typically 20 to 30% too narrow, by our tests.", "r²SCAN can choose the wrong magnetic order, or give one to a crystal that really has none."], "structure": {"origin_choice": 2, "cell": {"a": 3.967, "c": 8.923}, "sites": [["Gd", "2c", 0.25, 0.25, 0.3738], ["Zn", "2a", 0.75, 0.25, 0], ["As", "2c", 0.25, 0.25, 0.822], ["O", "2b", 0.75, 0.25, 0.5]], "relaxed_in": "r²SCAN", "starting_structure": "a calculated one from the Materials Project"}, "values": {"sites": {"Gd": {"Vzz_1e21_V_per_m2": 15.7, "asymmetry": 0.0, "isotope": "155Gd", "quadrupole_coupling_size_MHz": 483, "highest_NQR_line_MHz": 242}, "Zn": {"Vzz_1e21_V_per_m2": -0.86, "asymmetry": 0.0, "isotope": "67Zn", "quadrupole_coupling_size_MHz": 2.53, "highest_NQR_line_MHz": 0.759}, "As": {"Vzz_1e21_V_per_m2": 1.45, "asymmetry": 0.0, "Vzz_axis": "along c", "isotope": "75As", "quadrupole_coupling_size_MHz": 10.9, "highest_NQR_line_MHz": 5.45}, "O": {"Vzz_1e21_V_per_m2": 0.47, "asymmetry": 0.0, "isotope": "17O", "quadrupole_coupling_size_MHz": 0.291, "highest_NQR_line_MHz": 0.087}}}, "ground_state": {"method": "r²SCAN", "program": "dft", "energy_above_hull_meV_per_atom": 0, "magnetic_order": "antiferromagnetic"}, "notes_on_the_results": {"notes": ["By Löwdin's projections, As's p orbital along the axis of Vzz holds 1.49 electrons, and the two across it 1.50 each on average. These counts move charge from anions to cations, so they compare only between sites with like neighbours, and to about 0.03 electron. In our tests an imbalance of under 0.2 electron followed the gradient poorly."]}, "run_times": {"this_property": ["r²SCAN single point with electric field gradients (8 atoms, 294 k-points, spin-polarised): 47 s on 4 vCPUs (AMD EPYC).", "r²SCAN single point (8 atoms, 294 k-points, spin-polarised): 54 s on 4 vCPUs (AMD EPYC).", "Together these used 6.7 vCPU-minutes."]}}